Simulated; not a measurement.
{"formula": "KVF3", "space_group": "Pm-3m", "property": "band gap", "method": {"name": "HSE06, without phonons or spin–orbit coupling", "program": "dft", "known_error": "In our tests on 44 magnetic insulators of 3d metals, HSE06 missed the measured gap, mostly an edge of absorption, by 0.7 eV on average, and was usually too wide."}, "notes": ["Whether the gap is direct is judged in the zone of the magnetic cell, which is twice as large as the crystal's primitive cell and folds its bands.", "Excitations within a partly filled d shell can absorb light far below this gap.", "The remaining notes are on the crystal's structure and ground state.", "r²SCAN+U can choose the wrong magnetic order, or give one to a crystal that really has none."], "structure": {"cell": {"a": 4.138}, "sites": [["K", "1a", 0, 0, 0], ["V", "1b", 0.5, 0.5, 0.5], ["F", "3c", 0, 0.5, 0.5]], "relaxed_in": "r²SCAN+U (U = 1 eV on V)", "starting_structure": "a measured one from the Crystallography Open Database"}, "values": {"band_gap_eV": 3.69, "gap_type": "indirect", "least_direct_gap_eV": 3.86, "sizes_of_the_largest_moments_within_atomic_spheres_μB": {"V": 2.26}}, "ground_state": {"method": "r²SCAN+U", "program": "dft", "energy_above_hull_meV_per_atom": 0, "band_gap_eV": 2.79, "magnetic_order": "antiferromagnetic"}, "run_times": {"this_property": ["HSE06 single point (10 atoms, 4×4×4 k-mesh, spin-polarised): 15 s on 16 vCPUs (Intel Xeon)."]}}